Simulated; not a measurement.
{"formula": "P4O9", "space_group": "R-3c", "property": "effective masses", "method": {"name": "r²SCAN+rVV10 without spin–orbit coupling or phonons, as the bare bands' conductivity masses, averaged over each edge's carriers at 300 K", "program": "The DFT code and BoltzTraP2 26.3.1"}, "notes": ["A carrier's mass is the harmonic mean over directions.", "The distance to the next band is the least at one k-point, among the states within 0.1 eV of the edge.", "Coordinates of k are in the reciprocal axes of the conventional cell.", "The remaining notes are on the crystal's structure and ground state.", "In a crystal of molecules, the gap in r²SCAN+rVV10 was typically 35 to 45% narrower than by G₀W₀ in our tests."], "values": {"electron_mass_mₑ": 4.3, "electron_masses_by_direction_mₑ": {"in the ab plane": 4.3, "along c": 4.2}, "electron_density_of_states_mass_mₑ": 9.2, "effective_density_of_conduction_states_at_300_K_per_cm3": 7e+20, "conduction_bottom_at": "near k = (0, 0.56, 0.11)", "distance_to_the_next_conduction_band_eV": 0.0, "hole_mass_mₑ": 3.7, "hole_masses_by_direction_mₑ": {"in the ab plane": 4.8, "along c": 2.6}, "hole_density_of_states_mass_mₑ": 5.4, "effective_density_of_valence_states_at_300_K_per_cm3": 3.2e+20, "valence_top_at": "near k = (0, 0, 0.5)", "distance_to_the_next_valence_band_eV": 0.11}, "structure": {"cell": {"a": 9.487, "c": 24.557}, "sites": [["P", "12c", 0, 0, 0.0738], ["P", "36f", 0.059, 0.1934, 0.1718], ["O", "36f", 0.017, 0.4357, 0.6387], ["O", "36f", 0.0513, 0.1703, 0.8088], ["O", "36f", 0.0507, 0.1725, 0.1083]], "relaxed_in": "r²SCAN+rVV10", "starting_structure": "a calculated one from the Materials Project"}, "ground_state": {"method": "r²SCAN+rVV10", "program": "dft", "energy_above_hull_meV_per_atom": 48, "magnetic_order": "none"}, "notes_on_the_results": {"on_the_method": {"known_error": "We have no test on crystals of molecules or on bands as narrow as its electrons' and holes', whose masses depend strongly on the functional, and whose real carriers often hop as small polarons."}}, "run_times": {"this_property": ["r²SCAN+rVV10 single point with band energies, 7 runs (52 atoms, 16 k-points): from 8 s (bands at 16 k-points) to 3.8 min (bands at 320 k-points) on 16 vCPUs, summing to 10 min.", "BoltzTraP2, band interpolation and Boltzmann transport (52 atoms, 9 bands, 369 irreducible k-points): 13 s on 4 vCPUs (AMD EPYC).", "Together these used 2.7 vCPU-hours."]}}